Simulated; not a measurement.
{"formula": "KNiUS3", "space_group": "Cmcm", "property": "magnetic ground state among collinear orders", "method": {"name": "r²SCAN", "program": "dft", "known_error": "On compounds of Ce, Yb and the actinides in our tests, it told rightly whether a magnet has a net moment or is an antiferromagnet in 29 of 41, and gave moments to 30 of 43 that have no magnetic order. Its competing phases and elements may have used any of our builds. Put on one zero, their energies agreed within 0.13 meV per atom in nine of ten, but about one magnetic run in fifty ended in another state."}, "notes": ["The moments are spins alone, and a site's is that within a sphere whose radius is about 0.4 of its atom's shortest bond.", "A label such as S1 counts that element's sites, in the structure's order.", "The values with spin–orbit coupling rest on a further run, with no atom moved and the spins started along c. All the others leave it out. A small change in an actinide's spin doesn't show that the coupling matters little.", "The polarisation is averaged over about 0.1 eV.", "A partly filled 5f shell has several states in r²SCAN, and a calculation can end in one that is up to 0.1 eV per atom above the lowest, with another gap and another ranking of the magnetic orders.", "The moments on uranium are the spins alone, without the orbital moment, which opposes the spin and is usually as large or larger. The real moments on uranium, and their order, may be quite different, or they may vanish.", "Without a U, r²SCAN can turn an insulating sulfide or selenide with moments into a metal, as r²SCAN did GaV₄S₈ in our tests, though most such metals had no gap in HSE06 either.", "r²SCAN can give a metal moments that are too large, or that the real one lacks, and can choose the wrong order."], "caution": "Some of these results are doubtful; see the notes after them.", "structure": {"cell": {"a": 3.902, "b": 13.905, "c": 10.216}, "sites": [["K", "4c", 0, 0.2579, 0.25], ["Ni", "4c", 0, 0.5296, 0.25], ["U", "4a", 0, 0, 0], ["S", "4c", 0, 0.9429, 0.25], ["S", "8f", 0, 0.3768, 0.5687]], "relaxed_in": "r²SCAN", "starting_structure": "a calculated one from the Open Quantum Materials Database"}, "values": {"magnetic_order": "ferrimagnetic", "kind_of_order_is_decided_in_this_method": false, "net_moment_μB_per_formula_unit": 1.0, "magnetisation_T": 0.084, "site_moments_μB": {"Ni": -0.71, "U": 1.73, "S1": -0.1, "S2": -0.07}, "spin_polarisation_at_fermi_level_percent": 100, "whole_band_gap_of_the_insulating_spin_eV": 1.39, "with_spin_orbit": {"sizes_of_spin_moments_μB": {"Ni": 0.66, "U": 1.58}, "net_spin_moment_μB_per_formula_unit": 0.91}, "without_it_on_the_same_k_points": {"sizes_of_spin_moments_μB": {"Ni": 0.7, "U": 1.73}, "net_spin_moment_μB_per_formula_unit": 1.0}, "list_of_orders": [{"order": "spins opposed in all of the Ni–U pairs at 3.24 Å, none of the U–U pairs at 3.90 Å, none at 5.11 Å, none of the Ni–U pairs at 7.02 Å and all of the U–U pairs at 7.22 Å", "energy_meV_per_magnetic_atom": -0.1}, {"order": "the ground state's order (spins opposed in all of the Ni–U pairs at 3.24 Å, none of the U–U pairs at 3.90 Å, none at 5.11 Å, all of the Ni–U pairs at 7.02 Å and none of the U–U pairs at 7.22 Å)", "energy_meV_per_magnetic_atom": 0}, {"order": "spins opposed in all of the U–U pairs at 3.90 Å, all at 5.11 Å and half at 7.22 Å (no moment on Ni)", "energy_meV_per_magnetic_atom": 30}]}, "ground_state": {"method": "r²SCAN", "program": "dft", "energy_above_hull_meV_per_atom": 0}, "notes_on_the_results": {"notes": ["By their coarse meshes of k-points, the list's energies can be several meV off.", "The magnetic order is undecided, since the lowest states are too close to rank with confidence. One of them has opposed spins and no net moment, and the values are for another. Spins are opposed in all of the Ni–U pairs at 3.24 Å and in none of the Ni–Ni pairs at 3.90 Å. The pairs that S bridges at over 140° are U–S–U at 5.11 Å (145°), all parallel.", "No state is clearly lower than this one, of those found from 14 collinear starts. The list's distances and energies, per Ni or U atom, are from rougher runs with fewer k-points, on the structure relaxed from parallel spins. With the two compared states relaxed and with the full k-points, the lowest of them lies 0.1 meV per Ni or U atom below this state, which is too little to count. Some spins of a parallel start turned over by themselves, so there is no relaxed parallel state to compare with. The list leaves out further states, from +31 up.", "It is a half-metal, with its gap in the minority spin. r²SCAN puts the filled 5f levels of uranium too high and the empty ones too low, which can close a gap, and then makes its magnetic order and spin polarisation unreliable."]}}